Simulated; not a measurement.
{"formula": "Ti6CoIr5", "space_group": "Cmmm", "property": "magnetic ground state among collinear orders", "method": {"name": "r²SCAN", "program": "dft", "known_error": "On metals of V to Ni other than oxides and halides in our tests, it told rightly whether a magnet has a net moment or is an antiferromagnet in 82 of 96, made strong magnets' net moments 14% too large on average, and gave moments to 13 of 22 that have no magnetic order. Its competing phases and elements may have used any of our builds. Put on one zero, their energies agreed within 0.13 meV per atom in nine of ten, but about one magnetic run in fifty ended in another state."}, "notes": ["The moments are spins alone, and a site's is that within a sphere whose radius is about 0.4 of its atom's shortest bond.", "A label such as Ti1 counts that element's sites, in the structure's order.", "The values with spin–orbit coupling rest on a further run, with no atom moved and the spins started along c. All the others leave it out.", "r²SCAN puts the magnetic metals Cr, Fe and Co too low in energy beside many of their compounds, so one that has been made can seem unstable, most of all where that element is among its competing phases.", "Plain r²SCAN's moments in the antiferromagnetic metals that we tested were about right where the measured ones are large, but 1 to 2 μB too high where those are about 2 μB or less. Plain r²SCAN also gives moments, small or large, to many metals that have no magnetic order."], "caution": "Some of these results are doubtful; see the notes after them.", "structure": {"cell": {"a": 4.193, "b": 12.583, "c": 6.669}, "sites": [["Ti", "4k", 0, 0, 0.2424], ["Ti", "8n", 0, 0.3345, 0.2473], ["Co", "2b", 0.5, 0, 0], ["Ir", "2c", 0.5, 0, 0.5], ["Ir", "4i", 0, 0.1652, 0], ["Ir", "4j", 0, 0.1676, 0.5]], "relaxed_in": "r²SCAN", "starting_structure": "a calculated one from the Alexandria database"}, "values": {"magnetic_order": "antiferromagnetic", "kind_of_order_is_decided_in_this_method": true, "net_moment_μB_per_formula_unit": 0.0, "site_moments_μB": {"Ti1": [0.04, -0.04], "Co": [1.67, -1.67]}, "with_spin_orbit": {"sizes_of_spin_moments_μB": {"Co": 1.68}}, "without_it_on_the_same_k_points": {"sizes_of_spin_moments_μB": {"Co": 1.67}}, "list_of_orders": [{"order": "the ground state's order (spins opposed in none of the Co–Co pairs at 4.20 Å and 1/3 at 6.65 Å)", "energy_meV_per_magnetic_atom": -42}, {"order": "spins opposed in all of the Co–Co pairs at 4.20 Å and 2/3 at 6.65 Å", "energy_meV_per_magnetic_atom": -32}, {"order": "spins opposed in none of the Co–Co pairs at 4.20 Å and all at 6.65 Å", "energy_meV_per_magnetic_atom": -31}, {"order": "parallel spins", "energy_meV_per_magnetic_atom": 0}]}, "ground_state": {"method": "r²SCAN", "program": "dft", "energy_above_hull_meV_per_atom": 29}, "notes_on_the_results": {"notes": ["By their coarse meshes of k-points, the list's energies can be several meV off.", "Spins are parallel out to 6.63 Å, and opposed in all of the Co–Co pairs at 6.67 Å and in all at 7.88 Å. The spins form alternating (001) layers, 6.7 Å apart.", "This is the lowest state found from seven collinear starts. The list's distances and energies, per Co, are from rougher runs with fewer k-points, on the structure relaxed from parallel spins. With the two compared states relaxed and with the full k-points, this state lies 39 meV per Co below parallel spins. The list leaves out further states, from +12.8 up."]}}